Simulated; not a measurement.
{"formula": "Bi2Mo3O12", "space_group": "P2_1/c", "property": "relaxed structure and ground state", "method": {"name": "r²SCANh", "program": "dft", "in_general": "The crystal is relaxed with density functional theory in a plane-wave PAW code, using r²SCANh, a hybrid of r²SCAN with a tenth of exact exchange, with spin. DFT starts from a learned potential's guess (PET-MAD or PET-OMat) where that lies near the starting structure, and from the starting structure too where the guess goes far. A few collinear magnetic orders are tried wherever a moment survives, and the relaxation keeps the starting symmetry unless such an order lowers it. All this is at 0 K, for perfectly ordered crystals, without zero-point energy, spin–orbit coupling, a Hubbard U or long-range dispersion forces. Here r²SCAN relaxes each crystal first and searches its magnetic orders. r²SCANh then relaxes it again on a coarser k-mesh, and its energy is corrected to the usual mesh by the change that r²SCAN shows between the two. That leaves an error of about 2 meV per atom in an insulator, and up to 20 in a metal. Where both functionals give a crystal no moments and a gap of over 0.15 eV, and r²SCAN shows that the coarser mesh displaces its structure, that is corrected in the same way.", "caveats": ["Spin–orbit coupling, which is left out, may narrow this gap. In our tests on 266 insulators with bismuth, pooled over methods from PBE and r²SCAN to hybrids and G₀W₀, it took 0.45 eV off the gap in the median, and up to 1.7."]}, "caution": "Some of these results are doubtful; see the notes after them.", "values": {"volume_Å3_per_atom": 14.08, "density_g_per_cm3": 6.23, "formation_energy_eV_per_atom": -1.869, "band_gap_eV": 3.67, "least_direct_gap_eV": 3.69, "magnetic_order": "none"}, "structure": {"cell": {"a": 7.692, "b": 11.455, "c": 11.957, "beta": 114.69}, "sites": [["Bi", "4e", 0.089, 0.1295, 0.4162], ["Bi", "4e", 0.2633, 0.6337, 0.755], ["Mo", "4e", 0.0415, 0.6133, 0.4189], ["Mo", "4e", 0.2614, 0.1325, 0.8033], ["Mo", "4e", 0.4243, 0.6504, 0.108], ["O", "4e", 0.044, 0.209, 0.8013], ["O", "4e", 0.0608, 0.0551, 0.2399], ["O", "4e", 0.1288, 0.2099, 0.0792], ["O", "4e", 0.1315, 0.55, 0.5784], ["O", "4e", 0.159, 0.0594, 0.6639], ["O", "4e", 0.2221, 0.6961, 0.1499], ["O", "4e", 0.2301, 0.7028, 0.434], ["O", "4e", 0.2966, 0.562, 0.9804], ["O", "4e", 0.3019, 0.0299, 0.9131], ["O", "4e", 0.374, 0.2067, 0.4269], ["O", "4e", 0.457, 0.0513, 0.2796], ["O", "4e", 0.4908, 0.1838, 0.8002]], "relaxed_in": "r²SCANh", "starting_structure": "a calculated one from the Materials Project", "before_relaxation": {"space_group": "P2_1/c", "cell": {"a": 7.695, "b": 11.408, "c": 11.848, "beta": 114.31}, "sites": [["Bi", "4e", 0.093, 0.1293, 0.4224], ["Bi", "4e", 0.2611, 0.6328, 0.7582], ["Mo", "4e", 0.0477, 0.6154, 0.4189], ["Mo", "4e", 0.2594, 0.1318, 0.7952], ["Mo", "4e", 0.4239, 0.6484, 0.1069], ["O", "4e", 0.0471, 0.2075, 0.8012], ["O", "4e", 0.059, 0.0517, 0.2384], ["O", "4e", 0.1244, 0.2119, 0.0769], ["O", "4e", 0.1421, 0.5485, 0.5752], ["O", "4e", 0.1526, 0.0575, 0.6535], ["O", "4e", 0.22, 0.6961, 0.1464], ["O", "4e", 0.2328, 0.7074, 0.4279], ["O", "4e", 0.297, 0.5578, 0.9777], ["O", "4e", 0.3105, 0.0272, 0.9056], ["O", "4e", 0.3785, 0.2068, 0.4307], ["O", "4e", 0.4579, 0.0479, 0.2802], ["O", "4e", 0.4831, 0.1889, 0.7897]]}}, "notes_on_the_results": {"notes": ["Relaxed Bi₂Mo₃O₁₂: space group P2_1/c, 68 atoms in the primitive cell, 14.08 Å³ per atom, 6.23 g/cm³", "Neighbours: Bi1 has 8 O (4 at 2.20 to 2.32 and 4 at 2.60 to 2.89 Å). Bi2 has 8 O at 2.15 to 2.93 Å. Mo1, Mo2 and Mo3 have 5 O (4 at 1.69 to 1.90 and 1 at 2.15 to 2.30 Å) [distorted MoO₅ square pyramid; more O from 2.61 Å]. O1 and O6 have 1 Mo at 1.88 to 1.90 Å and 2 Bi at 2.24 to 2.34 Å. O2 has 1 Mo at 1.85 Å and 2 Bi at 2.20 and 2.63 Å. O3 and O11 have 1 Mo at 1.70 to 1.72 Å and 1 Bi at 2.54 to 2.60 Å (Mo–O–Bi 128 to 138°). O4, O10 and O12 have 2 Mo (1 at 1.87 to 1.88 and 1 at 2.15 to 2.30 Å) and 1 Bi at 2.15 to 2.32 Å. O5 and O8 have 1 Mo at 1.73 to 1.75 Å and 2 Bi at 2.63 to 2.89 Å. O7 has 1 Mo at 1.72 Å and 1 Bi at 2.93 Å (Mo–O–Bi 129°). O9 has 1 Mo at 1.69 Å. The shortest Mo–Mo distance is 3.32 Å, Bi–Mo 3.54 Å and Bi–Bi 3.78 Å.", "DFT ends in this structure from the starting structure. From a learned potential's guess it ends in another form, which isn't clearly lower. The other start was tried in r²SCAN alone.", "Formation energy: −1.869 eV per atom, from rhombohedral Bi (space group R-3m), bcc Mo (space group Im-3m) and O₂ molecules.", "Magnetism: no moments.", "r²SCAN had relaxed the crystal to 14.12 Å³ per atom.", "Band gap (r²SCANh): 3.67 eV, indirect, from a point near k = (0.17, 0, 0.33) to a point near k = (0.05, 0, 0.31). At their nearest, the two edges' k-points lie 0.11 Å⁻¹ apart. The least direct gap is 3.69 eV, at a point near k = (0.11, 0, 0.33). Spin–orbit coupling, which is left out, may narrow this gap. In our tests on 266 insulators with bismuth, pooled over methods from PBE and r²SCAN to hybrids and G₀W₀, it took 0.45 eV off the gap in the median, and up to 1.7. On this structure r²SCAN's gap is 2.99 eV, and its least direct gap is 3.01 eV. Here k is in the reciprocal axes of the conventional cell."]}, "run_times": {"this_calculation": ["The learned potential PET-MAD, first guess at the structure, which DFT may not use (68 atoms): 33 s on 4 vCPUs (AMD EPYC).", "r²SCAN single point, 3 runs (68 atoms): from 28 s (12 k-points, spin-polarised) to 76 s (40 k-points) on 16 vCPUs (Intel Xeon), summing to 2.2 min.", "r²SCAN single point, 2 runs (68 atoms): 4 s (40 k-points) and 4 s (48 k-points) on one H100 GPU.", "r²SCAN single point (68 atoms, 6 k-points): 34 s on 4 vCPUs (Intel Xeon).", "r²SCAN relaxation, 2 runs (68 atoms, 7 steps): 34 s (12 k-points) and 62 s (8 k-points) on 16 vCPUs (AMD EPYC).", "r²SCAN relaxation (68 atoms, 12 k-points, 6 steps): 4 s on one H100 GPU.", "r²SCANh relaxation (68 atoms, 6 k-points, 7 steps): 2.6 min on 32 vCPUs (AMD EPYC).", "r²SCAN single point with band energies, 3 runs (68 atoms, 12 k-points): from 23 s (bands at 19 k-points) to 48 s (bands at 20 k-points) on 16 vCPUs, summing to 2.0 min.", "r²SCANh single point with band energies (68 atoms, 6 k-points, bands at 3 k-points): 47 s on 32 vCPUs (AMD EPYC).", "Together these used 3.4 vCPU-hours and 11 s of an H100."]}}